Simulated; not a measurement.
{"formula": "Na3AlF6", "space_group": "P2_1/c", "property": "band gap under pressure", "method": {"name": "r²SCAN, from cells of slightly less and more volume with the shape and atoms relaxed, at 0 K", "program": "dft", "known_error": "In our tests of r²SCAN on nine mostly stiff crystals without moments, the gap's dE/d ln V was on average 1.0 eV from the measured one and its dE/dP 7 meV per GPa, though a soft crystal's error per GPa can be many times that."}, "notes": ["The remaining notes are on the crystal's structure and ground state.", "The gap of a halide in r²SCAN is typically 25 to 35% too narrow, by our tests."], "caution": "The crystal's structure or ground state is in some doubt; see the notes after the results.", "values": {"gap_slope_with_pressure_meV_per_GPa": 115, "gap_slope_with_log_volume_eV": -6.66, "least_direct_gap_slope_with_log_volume_eV": -6.91, "hydrostatic_bulk_modulus_GPa": 58.1}, "structure": {"cell": {"a": 5.354, "b": 5.586, "c": 9.36, "beta": 124.57}, "sites": [["Na", "2a", 0, 0, 0], ["Na", "4e", 0.2287, 0.0583, 0.7465], ["Al", "2d", 0.5, 0, 0.5], ["F", "4e", 0.1767, 0.1748, 0.4513], ["F", "4e", 0.2687, 0.7307, 0.4333], ["F", "4e", 0.3896, 0.0479, 0.2799]], "relaxed_in": "r²SCAN", "starting_structure": "a measured one from the Crystallography Open Database"}, "ground_state": {"method": "r²SCAN", "program": "dft", "energy_above_hull_meV_per_atom": 0, "band_gap_eV": 7.98, "magnetic_order": "none"}, "notes_on_the_results": {"notes": ["With 2% less and more volume (steps of 0.02 in ln V), and the shape and atoms relaxed, the pressure changes by +1.22 and −1.11 GPa, which is a bulk modulus of 58.1 GPa. Each 1% of volume changes a by 0.35%, b by 0.26% and c by 0.41%, and the angles too.", "The r²SCAN gap changes by +135 meV when squeezed and by −132 meV when stretched, so dE/d ln V is −6.66 eV and dE/dP is 114.6 meV per GPa.", "The least direct gap changes by +138 meV when squeezed and by −139 meV when stretched, so its dE/d ln V is −6.91 eV and its dE/dP is 118.9 meV per GPa.", "The remaining notes are on the crystal's structure and ground state.", "Only estimates put some other structures of this formula higher, so one may still be lower. They rest partly on a stored DFT result in the DFT code's r²SCAN, and partly on structures that a learned potential relaxed, and DFT didn't."]}, "run_times": {"this_property": ["r²SCAN relaxation in a fixed cell, 7 runs (20 atoms, 168 k-points): from 9 s (2 steps) to 26 s (4 steps) on 16 vCPUs (AMD EPYC), summing to 2.1 min.", "r²SCAN single point with band energies, 3 runs (20 atoms, 36 k-points): from 7 s (bands at 69 k-points) to 8 s (bands at 47 k-points) on 16 vCPUs (AMD EPYC), summing to 23 s.", "Together these used 39 vCPU-minutes."]}}